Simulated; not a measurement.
{"formula": "CaCdSn", "space_group": "P-62m", "property": "surface energy and work function", "of": {"face": "(0 0 0 1)", "terminations": ["Ca3Sn, with Cd3Sn2 at 2.34 Å beneath it as cut", "Cd3Sn2, with Ca3Sn at 2.34 Å beneath it as cut"]}, "method": {"name": "r²SCAN on a slab", "program": "dft", "known_error": "In our r²SCAN tests, work functions were 0.2 eV too low on average and up to 0.7 (37 faces of 16 crystals), and five elements' mean surface energies within 21% of measurement; compounds' are untested."}, "notes": ["The surface stress is rough: in our test on one face of a metal, it went from 0.8 to 1.9 N/m with the mesh and the thickness.", "The cut breaks 17.7 Ca–Cd (3.41 to 3.68 Å), 11.8 Ca–Sn (3.27 Å) and 5.9 Cd–Sn (3.04 Å) bonds per nm², for the two new faces together.", "The slab's two sides differ, so its energy and stress are their means, and any pair of numbers is in the order of the terminations.", "The slab is bare and stoichiometric. A learned potential (PET-OMat) chose its cut and starting positions, from which r²SCAN relaxed it, with its middle held. A reconstruction may have been missed, and no other thickness was tried.", "The values leave out spin–orbit coupling.", "The remaining notes are on the crystal's structure and ground state.", "A real form can lie above another if it is made at high pressure or temperature. DFT can also misrank two forms, as r²SCAN puts rutile above anatase, and hcp Co above bcc."], "caution": "The crystal's structure or ground state is in some doubt; see the notes after the results.", "structure": {"cell": {"a": 7.664, "c": 4.686}, "sites": [["Ca", "3f", 0.4251, 0, 0], ["Cd", "3g", 0.7478, 0, 0.5], ["Sn", "1a", 0, 0, 0], ["Sn", "2d", "1/3", "2/3", 0.5]], "relaxed_in": "r²SCAN", "starting_structure": "a calculated one from the Materials Project", "slab": {"atoms": 27, "thickness_A": 14.1, "surface_cell": {"a": 7.66, "b": 7.66, "gamma": 120.0}}}, "values": {"mean_surface_energy_J_per_m2": 0.98, "work_function_eV": [2.91, 4.66], "mean_tensile_surface_stress_averaged_over_directions_N_per_m": 0.0, "outer_atoms_move_out_from_slab_middle_A": [{"Ca": -0.18, "Sn": 0.1}, {"Cd": -0.18, "Sn": 0.16}]}, "ground_state": {"method": "r²SCAN", "program": "dft", "energy_above_hull_meV_per_atom": 14, "magnetic_order": "none"}, "notes_on_the_results": {"notes": ["The remaining notes are on the crystal's structure and ground state.", "The crystal lies 14 meV per atom above another structure of this formula, one built by analogy with a form of CaHgSn, in space group P6_3mc."]}, "run_times": {"this_property": ["The learned potential PET-OMat, first guess at the structure, which DFT may not use (9 atoms): 7 s on 4 vCPUs (AMD EPYC).", "The learned potential PET-OMat, screening and relaxations of candidate slabs, 3 runs (at most 112 atoms): from 24 s (1 face) to 4.1 min (11 faces) on 16 vCPUs (AMD EPYC), summing to 5.2 min.", "r²SCAN relaxation in a fixed cell, 6 runs (cell with vacuum): from 23 s (18 atoms, 40 k-points, 5 steps) to 7.5 min (72 atoms, 15 k-points, 7 steps) on 16 vCPUs (AMD EPYC), summing to 13 min.", "r²SCAN single point, 8 runs: from 31 s (27 atoms, 64 k-points, cell with vacuum) to 7.6 min (72 atoms, 28 k-points, cell with vacuum) on 16 vCPUs (AMD EPYC), summing to 16 min.", "r²SCAN single point, 3 runs (9 atoms): from 37 s (896 k-points) to 2.0 min (960 k-points) on 4 vCPUs (AMD EPYC), summing to 4.5 min.", "Together these used 9.4 vCPU-hours.", "These runs were for 6 cuts of its faces together."]}}